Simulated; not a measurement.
{"formula": "Ba3Zn2Bi4", "space_group": "C2/m", "property": "orbital make-up of the electronic states", "method": {"name": "r²SCAN+rVV10, with Löwdin's projections of the states", "program": "our DFT code", "known_error": "In our tests on 61 crystals, our DFT code and VASP agreed within 0.05 eV on a centre and 1 point on a share nine times in ten, but another choice of orbitals often changes a share by 10 to 60% of itself, and typically moves a centre by 0.1 eV, or by 0.3 for an early metal's d and 0.7 for a metal's p."}, "notes": ["Our DFT code projects the states on free atoms' orbitals, made orthogonal by Löwdin's method, and our own script averages over energy, so counts and shares are approximate.", "A shell's centre is the mean energy of the middle 80% of its filled states, over all its element's atoms, and its marks are the means around their 10% and 90% points. Its count includes its share of the bonds, so a formally empty shell has one too.", "In our tests against measurement (in arXiv:1505.05245 and arXiv:2007.11150), r²SCAN put the d states of Zn and Cd 1.6 to 3.2 eV too high.", "Energies are from the Fermi level, and states are counted down to −17 eV. A shell may have gaps between its marks, so its centre is a mean and needn't be a level. Weight in a distant band can pull a mark far out, and the centre too.", "Densities of states are of both spins, and are converged to about 5%, except beside narrow peaks and in dips. Those at the Fermi level are averaged over about 0.1 eV, so beside a steep edge they take in its tail.", "The rest of the states lies in shells that aren't named, such as most elements' outer s, or in no orbital, as between the atoms. Most metals' empty p shells aren't projected on, so their neighbours' counts and shares take in part of that weight.", "The empty d shell of Ba is projected on for the shares, and not for the counts.", "The d shell of Ba is wide enough to take in part of the neighbours' states, so its weight at the Fermi level can be too high.", "These states are calculated without spin–orbit coupling, which would split Ba 5p and Bi 6p."], "structure": {"cell": {"a": 13.386, "b": 4.84, "c": 10.174, "beta": 112.61}, "sites": [["Ba", "2a", 0, 0, 0], ["Ba", "4i", 0.3769, 0, 0.3135], ["Zn", "4i", 0.3046, 0, 0.6479], ["Bi", "4i", 0.1031, 0, 0.3991], ["Bi", "4i", 0.2903, 0, 0.9158]], "relaxed_in": "r²SCAN+rVV10", "starting_structure": "a calculated one from the Alexandria database"}, "values": {"filled_shells": {"Ba 5p": {"electrons_per_atom": 6.0, "centre_eV": -14.12, "lower_mark_eV": -14.4, "upper_mark_eV": -13.7}, "Zn 3d": {"electrons_per_atom": 10.0, "centre_eV": -7.52, "lower_mark_eV": -7.6, "upper_mark_eV": -7.4}, "Bi 6s": {"electrons_per_atom": 1.9, "centre_eV": -10.81, "lower_mark_eV": -11.6, "upper_mark_eV": -8.1}, "Bi 6p": {"electrons_per_atom": 4.4, "centre_eV": -2.21, "lower_mark_eV": -4.8, "upper_mark_eV": -0.7}}, "states_at_the_fermi_level_per_eV_per_atom": 0.44, "mean_states_per_eV_per_atom_in_ranges_from_the_fermi_level": {"−1.5 to 0 eV": 0.5, "−0.3 to 0 eV": 0.45, "0 to 0.3 eV": 0.47, "0 to 1.5 eV": 0.38}, "shares_at_the_fermi_level_percent": {"Bi 6p": 61, "Ba 5d": 23, "Bi 6s": 3, "the rest": 12}, "states_at_the_fermi_level_per_eV_per_atom_of_its_element": {"Ba 5d": 0.3, "Zn 3d": 0.008, "Bi 6s": 0.034, "Bi 6p": 0.6}}, "ground_state": {"method": "r²SCAN+rVV10", "program": "our DFT code", "energy_above_hull_meV_per_atom": 78, "magnetic_order": "none"}, "notes_on_the_results": {"notes": ["Within 1.5 eV of the Fermi level the density of states, per eV and atom and averaged over about 0.1 eV, is highest (0.88) at −1.30 eV. Within 1.5 eV of the Fermi level it is lowest (0.14) at +0.70 eV.", "The remaining notes are on the crystal's structure and ground state.", "Another structure of this formula, one built by analogy with a form of Ba₃Zn₂As₄, in space group C2/m too but with its atoms arranged differently, lies 58 meV per atom below the crystal."]}, "run_times": {"this_property": ["Our DFT code, r²SCAN+rVV10 single point with density of states, 2 runs (9 atoms, 8×8×8 k-mesh, 15×15×15 k-mesh for the density of states): 86 s to 1.7 min each on 16 vCPUs (AMD EPYC).", "Of these, the runs added for the analysis of the shells (methods run: r²SCAN+rVV10) used 27 vCPU-minutes.", "Of these, the runs added for the analysis of the Fermi level (methods run: r²SCAN+rVV10) used 23 vCPU-minutes.", "A calculation may also rest on runs that weren't added for it."]}}